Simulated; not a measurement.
{"formula": "Cs2Hg6S7", "space_group": "P4_2nm", "property": "refractive index and optical absorption", "method": {"name": "r²SCAN+rVV10 by independent particles, moved to HSE06's gap, without excitons, local fields, phonons or spin–orbit coupling", "program": "dft", "known_error": "In our tests on 54 crystals with direct gaps over 1.2 eV, it missed the refractive index measured below the gap by 3% on average, while Abbe numbers were about a quarter too high, and absorption near the edge was often only half the measured."}, "notes": ["If p, d or f levels of Hg form a band edge, spin–orbit coupling mixes them, which can shrink the spread between polarisations.", "The onsets share the error of HSE06's gap. In our tests on 150 semiconductors to which it gave 1 to 4 eV, HSE06 missed the measured gap by 0.3 eV on average, and was up to about 1 eV too narrow in ionic ones.", "The remaining notes are on the crystal's structure and ground state.", "Without spin–orbit coupling, a narrow gap in r²SCAN+rVV10 of a compound of Sb, Te, Hg or Tl can be too wide as well as too narrow."], "values": {"refractive_index_at_long_wavelengths": 2.53, "electronic_permittivity": 6.41, "refractive_index_at_589_nm": 2.8, "birefringence_at_long_wavelengths": 0.088, "birefringence_at_589_nm": 0.002, "abbe_number": null, "onset_of_direct_absorption_at_1_per_μm_eV": 1.58, "onset_above_band_gap_eV": 0.05, "onset_of_direct_absorption_at_10_per_μm_eV": 2.75, "direct_absorption_at_589_nm_per_μm": 5.6, "efficiency_of_an_ideal_solar_cell_0.5_μm_thick_by_direct_absorption_percent": 28.8}, "structure": {"cell": {"a": 14.006, "c": 4.173}, "sites": [["Cs", "4c", 0.1694, 0.1694, 0], ["Hg", "4c", 0.4014, 0.4014, 0.1083], ["Hg", "8d", 0.0749, 0.652, 0.0085], ["S", "2a", 0, 0, 0.284], ["S", "4c", 0.3163, 0.3163, 0.5061], ["S", "8d", 0.0205, 0.3062, 0.5077]], "relaxed_in": "r²SCAN+rVV10", "starting_structure": "a measured one from the Crystallography Open Database"}, "ground_state": {"method": "r²SCAN+rVV10", "program": "dft", "energy_above_hull_meV_per_atom": 5, "magnetic_order": "none"}, "notes_on_the_results": {"notes": ["Every transition is moved up by 0.56 eV, which makes the least direct gap 1.53 eV, as in HSE06. That is also its band gap.", "The transition across r²SCAN+rVV10's least direct gap, at Γ, is allowed: its Kane energy 2|p|²/m is 1.83 eV, as a mean over polarisations (0.00 across c and 5.5 along c).", "Some polarisation reaches 1 per μm at 1.53 eV, and at 1.78 eV all of them do, a spread of 0.24 eV. By axis, it is first reached at 1.78 eV across c and 1.53 eV along c.", "Up to 9 eV, the mean ε₂, smoothed by 0.1 eV, has peaks of 8.0 at 5.0 eV and 6.5 at 6.4 eV.", "Light of 589 nm lies above the direct gap, so the index there is the real part of a complex one, which we haven't tested and which can change fast with the wavelength. The mean index doesn't rise from 656 nm to 486, where it is 2.80 and 2.77, so it has no Abbe number.", "Sunlight (AM1.5G) offers 28.0 mA/cm² above the band gap of 1.53 eV, of which a film 500 nm thick on a mirror, with no reflection at its front, absorbs 25.5. With only the radiative loss of a perfect absorber with that gap, a film's efficiency would be 28.8%."]}, "run_times": {"this_property": ["HSE06 single point with band energies (30 atoms, 12 k-points, bands at 1 k-point): 59 s on 32 vCPUs (Intel Xeon).", "r²SCAN+rVV10 single point with independent-particle optics, 2 runs (30 atoms, 40 k-points): 44 s (1 k-point for the optics, 46 empty bands) and 18 min (146 empty bands, k·p interpolation between the k-points) on 16 vCPUs.", "Together these used 5.6 vCPU-hours."]}}